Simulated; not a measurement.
{"formula": "Ba2IrZn", "space_group": "R3m", "property": "Bader charges", "method": {"name": "r²SCAN+rVV10, with Bader's analysis of the density", "program": "our DFT code", "known_error": "In our tests on over 100 crystals, our DFT code's and VASP's mean charges of an element differed by 0.01 e in the median, and by about 0.3 e at most, in perchlorates, where our DFT code's match a calculation with all the electrons."}, "notes": ["Sites are numbered by element in the order of the structure's list, and are given only where an element's atoms differ by 0.05 e or more.", "A Bader charge is not an oxidation state: in a salt it's usually smaller, and in an alloy it also counts how the atoms share the space.", "Our own script averages the atoms' charges, and gives any maximum of the density on a bond between two like atoms of a non-metal or metalloid to those atoms.", "Electrons between the atoms, as in an electride, count as an atom's unless the density has a maximum there.", "The values leave out spin–orbit coupling."], "structure": {"cell": {"a": 4.428, "c": 25.463}, "sites": [["Ba", "3a", 0, 0, 0], ["Ba", "3a", 0, 0, 0.1626], ["Ir", "3a", 0, 0, 0.4145], ["Zn", "3a", 0, 0, 0.748]], "relaxed_in": "r²SCAN+rVV10", "starting_structure": "a calculated one from the Open Quantum Materials Database"}, "values": {"mean_charges_e": {"Ba": 0.84, "Ir": -1.59, "Zn": -0.08}, "charges_of_unlike_sites_e": {"Ba1": 0.8, "Ba2": 0.87}, "mean_basin_volumes_Å3": {"Ba": 46.1, "Ir": 32.9, "Zn": 19.0}}, "ground_state": {"method": "r²SCAN+rVV10", "program": "our DFT code", "energy_above_hull_meV_per_atom": 0, "magnetic_order": "none"}, "run_times": {"this_property": ["Our DFT code, r²SCAN+rVV10 single point with Bader charges (4 atoms, 1,728 k-points): 42 s on 4 vCPUs (AMD EPYC)."]}}